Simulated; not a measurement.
{"formula": "V2Cr8Fe", "space_group": "C2/m", "property": "altermagnetism and spin splitting", "method": {"name": "r²SCAN", "program": "dft", "known_error": "Its classing of a given order agreed with a second analysis for all 137 antiferromagnets in our tests, so it is as sure as the calculated order and structure."}, "notes": ["The remaining notes are on the crystal's structure and ground state.", "r²SCAN puts the magnetic metals Cr, Fe and Co too low in energy beside many of their compounds, so one that has been made can seem unstable, most of all where that element is among its competing phases.", "r²SCAN can give a metal moments that are too large, or that the real one lacks, and can choose the wrong order."], "values": {"is_altermagnet": false, "largest_spin_moment_within_a_sphere_μB": 2.78}, "structure": {"cell": {"a": 14.998, "b": 2.954, "c": 6.618, "beta": 105.76}, "sites": [["V", "4i", 0.2734, 0, 0.3624], ["Cr", "4i", 0.0902, 0, 0.4512], ["Cr", "4i", 0.1806, 0, 0.9068], ["Cr", "4i", 0.3629, 0, 0.8212], ["Cr", "4i", 0.4561, 0, 0.2747], ["Fe", "2a", 0, 0, 0]], "relaxed_in": "r²SCAN", "starting_structure": "a calculated one from the Alexandria database"}, "ground_state": {"method": "r²SCAN", "program": "dft", "energy_above_hull_meV_per_atom": 97, "magnetic_order": "antiferromagnetic"}, "notes_on_the_results": {"notes": ["In the calculated order, spins are opposed in all of the Cr1–Cr4 pairs at 2.51 Å and in all of the Cr2–Cr3 pairs at 2.55 Å. An element's sites are numbered as they come in the structure. The real crystal's pattern can be another.", "It isn't an altermagnet, since a translation takes one spin's atoms to the other's, which makes the two spins' bands the same at every k-point. None of the orders that were searched is one."]}}